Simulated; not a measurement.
{"formula": "Hf2Ir", "space_group": "I4/mcm", "property": "plasma frequency and Fermi velocity", "method": {"name": "r²SCAN", "program": "The DFT code and BoltzTraP2 26.3.1", "known_error": "In our tests on 28 metals, its plasma frequencies missed the measured ones by 13% in the median and were mostly too high, most of all in the magnets Fe and FeSn, at 1.7 and 2.6 times the measured."}, "notes": ["BoltzTraP2 interpolated the bands from 405 irreducible k-points. The sums over the Fermi surface are at 300 K, without spin–orbit coupling. The plasma frequency is Drude's, unscreened. All electrons are taken to have one mean free path λ, which isn't calculated. Correlations that make electrons heavier are left out."], "caution": "The crystal's structure or ground state is in some doubt; see the notes after the results.", "values": {"plasma_frequency_eV": 3.5, "rms_fermi_velocity_1e5_m_per_s": 3.23, "resistivity_times_mean_free_path_1e-16_ohm_m2": 14.6, "lowest_plasma_frequency_eV": 3.15, "highest_plasma_frequency_eV": 3.67, "resistivity_times_mean_free_path_along_best_axis_1e-16_ohm_m2": 13.5, "resistivity_times_mean_free_path_along_worst_axis_1e-16_ohm_m2": 17.3}, "structure": {"cell": {"a": 6.439, "c": 5.74}, "sites": [["Hf", "8h", 0.1753, 0.6753, 0], ["Ir", "4a", 0, 0, 0.25]], "relaxed_in": "r²SCAN", "starting_structure": "a guess, made by putting other elements into a known structure and scaling its cell"}, "ground_state": {"method": "r²SCAN", "program": "dft", "energy_above_hull_meV_per_atom": 57, "magnetic_order": "none"}, "notes_on_the_results": {"notes": ["The plasma frequency is 3.67 eV in the ab plane and 3.15 along c, with a root mean square of 3.50. On their own k-mesh, these sums have 0.89 states per eV and atom at the Fermi level.", "The resistivity times λ is 13.5 × 10⁻¹⁶ Ω m² in the ab plane and 17.3 along c, with a harmonic mean of 14.6.", "The remaining notes are on the crystal's structure and ground state.", "The crystal lies 57 meV per atom above another structure of this formula, one from OQMD in space group Pnma."]}, "run_times": {"this_property": ["r²SCAN single point with band energies, 2 runs (6 atoms, 360 k-points): 14 s (bands at 75 k-points) and 17 s (bands at 163 k-points) on 4 vCPUs (Intel Xeon).", "r²SCAN single point with band energies, 3 runs (6 atoms, 360 k-points): from 6 s to 28 s (both of those: bands at 320 k-points) on 16 vCPUs, summing to 59 s.", "BoltzTraP2, band interpolation and Boltzmann transport, 3 runs (6 atoms, 6 bands): from 4 s (75 irreducible k-points) to 5 s (405 irreducible k-points) on 4 vCPUs (Intel Xeon), summing to 13 s.", "Together these used 19 vCPU-minutes."]}}